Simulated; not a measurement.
{"material": "P-6m2 NbN(10-10) on Pnma PtSi(100)", "family": "joints between two conductors", "design": {"substrate": "PtSi", "film": "NbN P-6m2", "fit": 1}, "method": "One abrupt interface between two stoichiometric slabs in vacuum, at 0 K, with the film strained to the substrate. Each crystal was relaxed beforehand in r²SCAN+rVV10 in VASP. The learned potential PET-MAD ranked its faces and endings, and with D3 chose the arrangement, and but for a ferromagnet set the film's thinning and inner displacements and each slab's far face, which DFT holds as they are. r²SCAN+rVV10 in our DFT code (PAW, 480 eV, dipole correction) relaxed up to 6 Å on each side of the interface, and the same atoms of each slab alone, for up to three pairs of endings. The values are those of the pair with the highest work of separation less what its two cuts cost in the potential.", "check_against_measurements": {"summary": "The works were compared with published values for 30 pairs. The 6 pairs of solid elements, whose values rest on estimated surface energies, were 0.27 J/m² off (root mean square), but the 24 of a metal on a carbide, nitride or boride, mostly measured as liquid drops and then raised by 28% (the median by which the solid metals' calculated surface energies exceed their liquids' measured surface tensions), were 1.3 J/m² too high on average, and their differences hardly beat predicting none (1.15 against 1.26 J/m²). The work functions of 41 faces, nearly all of elements, were 0.31 eV off, and 0.11 eV too low on average. Works between other compounds, and the distance, are unchecked. About a fifth of the library was added after this comparison: most of its magnets, ordered alloys and semimetals, every crystal of over 24 atoms, and those with Pr, Nd or a noble gas.", "properties": {"work of separation": {"bar": "missed, with an error in a change of 1.18 J/m², against a bar of 0.45 and 1.44 for predicting no change", "least_change_taken_as_resolved": "1.45 J/m²"}, "contact potential": {"bar": "missed, with an error in a change of 0.41 eV, against a bar of 0.30 and 0.82 for predicting no change", "least_change_taken_as_resolved": "0.45 eV"}}}, "warnings": ["Nothing tests whether the two crystals would react, or whether this interface could be grown. Other faces, endings or oxygen contents can give very different values."], "substrate": {"formula": "PtSi", "space_group": "Pnma", "lattice_lengths_A": [5.611, 3.606, 5.932], "face": "(100)", "cells_in_the_ending": 1, "outer_planes_before_relaxing": "Si, Pt₂ at 1.0 Å, Si at 2.0 Å, Si at 2.8 Å", "bare_work_function_eV": 5.11}, "film": {"formula": "NbN", "space_group": "P-6m2", "lattice_lengths_A": [2.948, 2.948, 2.873], "face": "(10-10)", "cells_in_the_ending": 1, "outer_planes_before_relaxing": "N, Nb at 0.9 Å, N at 2.6 Å", "bare_work_function_eV": 5.54}, "fit": "10 cells of NbN(10-10) on 4 of PtSi(100), with [1-210] along [001], in 85.6 Å² and 180 atoms; the film is strained by +0.6% and +0.4% in the plane and −0.2% along its normal", "values": {"work_of_separation_J_per_m2": 2.01, "shortest_distance_across_A": 1.73, "contact_potential_eV": 0.43}, "standard_errors": {}, "definitions": {"work_of_separation_J_per_m2": "The energy to part the interface into two relaxed slabs, with the film still strained.", "shortest_distance_across_A": "The shortest distance between an atom of the substrate and one of the film.", "contact_potential_eV": "The film's work function less the substrate's, on the bare faces that join."}, "search": ["the learned potential PET-MAD, with D3's dispersion, relaxed 32 placings, and has a work of separation of 2.02 J/m² for this one", "PtSi ends, before relaxing and in one cell of its face, in Si, Pt₂ at 1.0 Å, Si at 2.0 Å, Si at 2.8 Å", "NbN ends, before relaxing and in one cell of its face, in N, Nb at 0.9 Å, N at 2.6 Å"], "other_endings": [], "bonding": "shortest distance across 1.73 Å (N–Si, the film's atom first); contacts within 1.17 times their covalent radii and 0.7 Å of both atoms' shortest: N–Si 5.8 per nm² at 1.73–1.95 Å, Nb–Pt 7.0 per nm² at 3.27–3.39 Å", "structure": {"cell_A": [[0.0, 5.932, 0.0], [-14.425, 0.0, 0.0], [0.0, 0.0, 40.32]], "symbols": "Si Pt Pt Si Si Pt Pt Si Si Pt Pt Si Si Pt Pt Si Si Pt Pt Si Si Pt Pt Si Si Pt Pt Si Si Pt Pt Si Si Pt Pt Si Si Pt Pt Si Si Pt Pt Si Si Pt Pt Si Si Pt Pt Si Si Pt Pt Si Si Pt Pt Si Si Pt Pt Si Si Pt Pt Si Si Pt Pt Si Si Pt Pt Si Si Pt Pt Si Nb N Nb N Nb N Nb N Nb N Nb N Nb N Nb N Nb N Nb N Nb N Nb N Nb N Nb N Nb N Nb N Nb N Nb N Nb N Nb N Nb N Nb N Nb N Nb N Nb N Nb N Nb N Nb N Nb N Nb N Nb N Nb N Nb N Nb N Nb N Nb N Nb N Nb N Nb N Nb N Nb N Nb N Nb N Nb N Nb N Nb N Nb N Nb N Nb N Nb N", "substrate_atoms": 80, "positions_from_the_learned_potential_A": [[-9.93, 0.51, 7.4], [-8.12, 1.81, 8.22], [-9.92, 4.21, 8.33], [-8.12, 5.47, 9.17], [-9.92, 2.47, 10.0], [-8.12, 1.11, 11.06], [-9.92, 4.75, 11.15], [-8.12, 3.41, 12.02], [-9.92, 0.49, 12.89], [-8.11, 1.82, 13.85], [-9.92, 4.11, 13.91], [-8.11, 5.44, 14.88], [-9.92, 2.5, 15.72], [-8.13, 1.17, 16.64], [-9.91, 4.81, 16.66], [-8.09, 3.43, 17.77], [-9.9, 0.49, 18.53], [-8.09, 1.67, 19.54], [-10.03, 4.07, 19.38], [-8.3, 5.33, 20.32], [-6.32, 0.51, 7.4], [-4.52, 1.81, 8.22], [-6.32, 4.21, 8.33], [-4.51, 5.47, 9.17], [-6.32, 2.47, 10.0], [-4.51, 1.11, 11.06], [-6.32, 4.75, 11.15], [-4.51, 3.41, 12.02], [-6.31, 0.49, 12.89], [-4.51, 1.82, 13.85], [-6.31, 4.11, 13.91], [-4.51, 5.44, 14.88], [-6.32, 2.52, 15.75], [-4.52, 1.18, 16.64], [-6.31, 4.83, 16.72], [-4.51, 3.45, 17.82], [-6.29, 0.42, 18.65], [-4.48, 1.67, 19.51], [-6.36, 4.09, 19.54], [-4.49, 5.46, 20.59], [-2.71, 0.51, 7.4], [-0.91, 1.81, 8.22], [-2.71, 4.21, 8.33], [-0.91, 5.47, 9.17], [-2.71, 2.47, 10.0], [-0.91, 1.11, 11.06], [-2.71, 4.75, 11.15], [-0.91, 3.41, 12.02], [-2.7, 0.49, 12.89], [-0.9, 1.82, 13.85], [-2.7, 4.11, 13.91], [-0.9, 5.44, 14.88], [-2.73, 2.52, 15.75], [-0.95, 1.17, 16.64], [-2.74, 4.83, 16.72], [-0.94, 3.42, 17.76], [-2.68, 0.42, 18.64], [-0.89, 1.67, 19.54], [-2.62, 4.07, 19.53], [-0.71, 5.33, 20.31], [-13.53, 0.51, 7.4], [-11.73, 1.81, 8.22], [-13.53, 4.21, 8.33], [-11.73, 5.47, 9.17], [-13.53, 2.47, 10.0], [-11.73, 1.11, 11.06], [-13.53, 4.75, 11.15], [-11.73, 3.41, 12.02], [-13.52, 0.49, 12.89], [-11.72, 1.82, 13.85], [-13.52, 4.11, 13.91], [-11.72, 5.44, 14.88], [-13.57, 2.49, 15.71], [-11.76, 1.15, 16.62], [-13.58, 4.81, 16.66], [-11.74, 3.42, 17.59], [-13.51, 0.48, 18.53], [-11.7, 1.71, 19.51], [-13.4, 4.06, 19.38], [-11.72, 5.39, 20.31], [-13.16, 1.07, 32.92], [-0.18, 5.51, 32.09], [-13.16, 5.51, 30.4], [-0.18, 4.03, 29.55], [-13.16, 1.07, 27.85], [-0.18, 5.52, 27.0], [-13.16, 5.5, 25.27], [-0.18, 4.03, 24.43], [-13.19, 3.97, 22.65], [-0.26, 5.51, 22.01], [-13.16, 4.03, 32.92], [-0.18, 2.55, 32.09], [-13.16, 2.55, 30.4], [-0.18, 1.07, 29.55], [-13.16, 4.03, 27.85], [-0.18, 2.55, 27.0], [-13.16, 2.54, 25.27], [-0.18, 1.06, 24.44], [-13.19, 1.1, 22.71], [-0.23, 2.52, 22.06], [-1.62, 1.07, 32.92], [-3.07, 5.51, 32.09], [-1.62, 5.51, 30.4], [-3.07, 4.03, 29.55], [-1.62, 1.07, 27.85], [-3.07, 5.52, 27.0], [-1.62, 5.52, 25.3], [-3.05, 4.04, 24.49], [-1.68, 3.99, 22.73], [-3.21, 5.55, 22.06], [-1.62, 4.03, 32.92], [-3.07, 2.55, 32.09], [-1.62, 2.55, 30.4], [-3.07, 1.07, 29.55], [-1.62, 4.03, 27.85], [-3.07, 2.55, 27.0], [-1.61, 2.55, 25.3], [-3.06, 1.07, 24.5], [-1.67, 1.12, 22.72], [-3.09, 2.56, 22.13], [-4.51, 1.07, 32.92], [-5.95, 5.51, 32.09], [-4.51, 5.51, 30.4], [-5.95, 4.03, 29.55], [-4.51, 1.07, 27.85], [-5.95, 5.52, 27.0], [-4.51, 5.52, 25.34], [-5.97, 4.04, 24.49], [-4.51, 3.99, 22.84], [-5.82, 5.56, 22.02], [-4.51, 4.03, 32.92], [-5.95, 2.55, 32.09], [-4.51, 2.55, 30.4], [-5.95, 1.07, 29.55], [-4.51, 4.03, 27.85], [-5.95, 2.55, 27.0], [-4.51, 2.55, 25.33], [-5.96, 1.06, 24.5], [-4.51, 1.14, 22.81], [-5.93, 2.55, 22.08], [-7.39, 1.07, 32.92], [-8.84, 5.51, 32.09], [-7.39, 5.51, 30.4], [-8.84, 4.03, 29.55], [-7.39, 1.07, 27.85], [-8.84, 5.52, 27.0], [-7.4, 5.52, 25.29], [-8.84, 4.03, 24.43], [-7.34, 3.99, 22.73], [-8.74, 5.51, 21.99], [-7.39, 4.03, 32.92], [-8.84, 2.55, 32.09], [-7.39, 2.55, 30.4], [-8.84, 1.07, 29.55], [-7.39, 4.03, 27.85], [-8.84, 2.55, 27.0], [-7.4, 2.55, 25.29], [-8.84, 1.06, 24.44], [-7.34, 1.12, 22.72], [-8.8, 2.53, 22.06], [-10.28, 1.07, 32.92], [-11.72, 5.51, 32.09], [-10.28, 5.51, 30.4], [-11.72, 4.03, 29.55], [-10.28, 1.07, 27.85], [-11.72, 5.52, 27.0], [-10.28, 5.5, 25.27], [-11.72, 4.02, 24.41], [-10.25, 3.98, 22.64], [-11.72, 5.51, 22.02], [-10.28, 4.03, 32.92], [-11.72, 2.55, 32.09], [-10.28, 2.55, 30.4], [-11.72, 1.07, 29.55], [-10.28, 4.03, 27.85], [-11.72, 2.55, 27.0], [-10.28, 2.54, 25.26], [-11.72, 1.06, 24.42], [-10.26, 1.1, 22.7], [-11.71, 2.5, 22.02]], "relaxed_positions_A": [[-9.93, 0.51, 7.4], [-8.12, 1.81, 8.22], [-9.92, 4.21, 8.33], [-8.12, 5.47, 9.17], [-9.92, 2.47, 10.0], [-8.12, 1.11, 11.06], [-9.92, 4.75, 11.15], [-8.12, 3.41, 12.02], [-9.92, 0.49, 12.89], [-8.11, 1.82, 13.85], [-9.92, 4.11, 13.91], [-8.11, 5.44, 14.88], [-9.94, 2.49, 15.71], [-8.15, 1.18, 16.6], [-9.91, 4.81, 16.66], [-8.07, 3.44, 17.76], [-9.92, 0.47, 18.54], [-8.09, 1.64, 19.48], [-10.05, 4.06, 19.41], [-8.29, 5.34, 20.34], [-6.32, 0.51, 7.4], [-4.52, 1.81, 8.22], [-6.32, 4.21, 8.33], [-4.51, 5.47, 9.17], [-6.32, 2.47, 10.0], [-4.51, 1.11, 11.06], [-6.32, 4.75, 11.15], [-4.51, 3.41, 12.02], [-6.31, 0.49, 12.89], [-4.51, 1.82, 13.85], [-6.31, 4.11, 13.91], [-4.51, 5.44, 14.88], [-6.34, 2.53, 15.74], [-4.55, 1.2, 16.58], [-6.31, 4.84, 16.7], [-4.52, 3.46, 17.82], [-6.3, 0.39, 18.64], [-4.49, 1.64, 19.42], [-6.4, 4.06, 19.54], [-4.5, 5.5, 20.61], [-2.71, 0.51, 7.4], [-0.91, 1.81, 8.22], [-2.71, 4.21, 8.33], [-0.91, 5.47, 9.17], [-2.71, 2.47, 10.0], [-0.91, 1.11, 11.06], [-2.71, 4.75, 11.15], [-0.91, 3.41, 12.02], [-2.7, 0.49, 12.89], [-0.9, 1.82, 13.85], [-2.7, 4.11, 13.91], [-0.9, 5.44, 14.88], [-2.74, 2.53, 15.75], [-0.95, 1.18, 16.6], [-2.75, 4.84, 16.71], [-0.96, 3.44, 17.76], [-2.68, 0.39, 18.64], [-0.88, 1.64, 19.47], [-2.58, 4.06, 19.55], [-0.7, 5.34, 20.34], [-13.53, 0.51, 7.4], [-11.73, 1.81, 8.22], [-13.53, 4.21, 8.33], [-11.73, 5.47, 9.17], [-13.53, 2.47, 10.0], [-11.73, 1.11, 11.06], [-13.53, 4.75, 11.15], [-11.73, 3.41, 12.02], [-13.52, 0.49, 12.89], [-11.72, 1.82, 13.85], [-13.52, 4.11, 13.91], [-11.72, 5.44, 14.88], [-13.56, 2.49, 15.71], [-11.76, 1.14, 16.63], [-13.58, 4.81, 16.66], [-11.73, 3.4, 17.62], [-13.48, 0.47, 18.55], [-11.69, 1.71, 19.57], [-13.36, 4.06, 19.42], [-11.7, 5.4, 20.34], [-13.16, 1.07, 32.92], [-0.18, 5.52, 32.1], [-13.16, 5.52, 30.41], [-0.18, 4.04, 29.55], [-13.16, 1.07, 27.85], [-0.18, 5.52, 27.0], [-13.16, 5.51, 25.28], [-0.18, 4.04, 24.44], [-13.19, 3.99, 22.68], [-0.25, 5.52, 22.03], [-13.16, 4.04, 32.92], [-0.18, 2.55, 32.1], [-13.16, 2.55, 30.41], [-0.18, 1.07, 29.55], [-13.16, 4.04, 27.85], [-0.18, 2.56, 27.0], [-13.16, 2.56, 25.29], [-0.17, 1.06, 24.44], [-13.18, 1.11, 22.73], [-0.21, 2.54, 22.12], [-1.62, 1.07, 32.92], [-3.06, 5.52, 32.1], [-1.62, 5.52, 30.41], [-3.06, 4.04, 29.55], [-1.62, 1.07, 27.85], [-3.06, 5.52, 27.0], [-1.62, 5.52, 25.3], [-3.06, 4.05, 24.49], [-1.67, 4.0, 22.73], [-3.2, 5.55, 22.06], [-1.62, 4.04, 32.92], [-3.06, 2.55, 32.1], [-1.62, 2.55, 30.41], [-3.06, 1.07, 29.55], [-1.62, 4.04, 27.85], [-3.06, 2.56, 27.0], [-1.61, 2.56, 25.31], [-3.05, 1.07, 24.49], [-1.66, 1.12, 22.73], [-3.08, 2.57, 22.17], [-4.5, 1.07, 32.92], [-5.95, 5.52, 32.1], [-4.5, 5.52, 30.41], [-5.95, 4.04, 29.55], [-4.5, 1.07, 27.85], [-5.95, 5.52, 27.0], [-4.5, 5.53, 25.34], [-5.95, 4.05, 24.49], [-4.5, 4.0, 22.84], [-5.8, 5.55, 22.06], [-4.5, 4.04, 32.92], [-5.95, 2.55, 32.1], [-4.5, 2.55, 30.41], [-5.95, 1.07, 29.55], [-4.5, 4.04, 27.85], [-5.95, 2.56, 27.0], [-4.5, 2.56, 25.34], [-5.95, 1.07, 24.49], [-4.5, 1.13, 22.81], [-5.93, 2.57, 22.17], [-7.39, 1.07, 32.92], [-8.83, 5.52, 32.1], [-7.39, 5.52, 30.41], [-8.83, 4.04, 29.55], [-7.39, 1.07, 27.85], [-8.83, 5.52, 27.0], [-7.39, 5.52, 25.3], [-8.83, 4.04, 24.44], [-7.33, 4.0, 22.73], [-8.75, 5.52, 22.03], [-7.39, 4.04, 32.92], [-8.83, 2.55, 32.1], [-7.39, 2.55, 30.41], [-8.83, 1.07, 29.55], [-7.39, 4.04, 27.85], [-8.83, 2.56, 27.0], [-7.39, 2.56, 25.31], [-8.83, 1.06, 24.44], [-7.34, 1.12, 22.72], [-8.8, 2.54, 22.12], [-10.27, 1.07, 32.92], [-11.72, 5.52, 32.1], [-10.27, 5.52, 30.41], [-11.72, 4.04, 29.55], [-10.27, 1.07, 27.85], [-11.72, 5.52, 27.0], [-10.27, 5.51, 25.28], [-11.72, 4.03, 24.41], [-10.24, 3.99, 22.68], [-11.72, 5.52, 22.06], [-10.27, 4.04, 32.92], [-11.72, 2.55, 32.1], [-10.27, 2.55, 30.41], [-11.72, 1.07, 29.55], [-10.27, 4.04, 27.85], [-11.72, 2.56, 27.0], [-10.27, 2.56, 25.29], [-11.72, 1.06, 24.43], [-10.25, 1.11, 22.73], [-11.72, 2.51, 22.08]], "largest_force_eV_per_A": 0.072}, "run_times": ["structure search with the learned potential PET-MAD and D3 (180 atoms): 270 s on 16 vCPUs (AMD EPYC).", "r²SCAN+rVV10 relaxation of a slab in our DFT code, 3 runs (80 to 180 atoms): 95 to 650 s each on 16 vCPUs (AMD EPYC, Intel Xeon).", "r²SCAN+rVV10 single point of a slab in our DFT code, 3 runs (80 to 180 atoms): 75 to 383 s each on 16 vCPUs (AMD EPYC, Intel Xeon)."]}